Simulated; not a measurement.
{"formula": "BaY2ZnO5", "space_group": "Pnma", "property": "refractive index and optical absorption", "method": {"name": "r²SCAN by independent particles, moved to HSE06's gap, without excitons, local fields, phonons or spin–orbit coupling", "program": "dft", "known_error": "In our tests on 54 crystals with direct gaps over 1.2 eV, it missed the refractive index measured below the gap by 3% on average, while Abbe numbers were about a quarter too high, and absorption near the edge was often only half the measured."}, "notes": ["The remaining notes are on the crystal's structure and ground state.", "The gap in r²SCAN is typically 20 to 30% too narrow, by our tests."], "structure": {"cell": {"a": 12.328, "b": 5.71, "c": 7.073}, "sites": [["Ba", "4c", 0.1004, 0.25, 0.0769], ["Y", "4c", 0.2079, 0.25, 0.6198], ["Y", "4c", 0.4255, 0.25, 0.8994], ["Zn", "4c", 0.3497, 0.25, 0.3087], ["O", "4c", 0.3993, 0.25, 0.5738], ["O", "8d", 0.0657, 0.5029, 0.6659], ["O", "8d", 0.2249, 0.4984, 0.358]], "relaxed_in": "r²SCAN", "starting_structure": "a measured one from the Crystallography Open Database"}, "values": {"refractive_index_at_long_wavelengths": 1.98, "electronic_permittivity": 3.92, "refractive_index_at_589_nm": 2.01, "refractive_index_at_589_nm_by_polarisation": {"along a": 2.02, "along b": 2.01, "along c": 2.01}, "birefringence_at_long_wavelengths": 0.017, "birefringence_at_589_nm": 0.018, "abbe_number": 42, "onset_of_direct_absorption_at_1_per_μm_eV": 5.38, "onset_above_band_gap_eV": 0.67, "onset_of_direct_absorption_at_10_per_μm_eV": 6.07, "direct_absorption_at_589_nm_per_μm": 0, "efficiency_of_an_ideal_solar_cell_0.5_μm_thick_by_direct_absorption_percent": 0.0}, "ground_state": {"method": "r²SCAN", "program": "dft", "energy_above_hull_meV_per_atom": 1, "magnetic_order": "none"}, "notes_on_the_results": {"notes": ["Every transition is moved up by 1.05 eV, which makes the least direct gap 4.71 eV, as in HSE06. That is also its band gap.", "The transition across r²SCAN's least direct gap, at Γ, is forbidden or nearly so: its Kane energy 2|p|²/m is under 0.01 eV. The first transition at that point whose mean Kane energy is 1 eV or more lies 0.68 eV higher.", "Direct absorption that is under 1 per μm, but can still matter in a thick piece, begins at the least direct gap of 4.71 eV.", "Some polarisation reaches 1 per μm at 5.15 eV, and at 5.60 eV all of them do, a spread of 0.45 eV. By axis, it is first reached at 5.39 eV along a, 5.15 eV along b and 5.60 eV along c.", "Up to 12 eV, the mean ε₂, smoothed, has a peak of 5.7 at 10.7 eV.", "The onsets share the error of HSE06's gap. In our tests on crystals other than halides to which it gave 4 to 6 eV, HSE06 missed 14 measured band gaps by 0.4 eV on average, nearly always too narrow, and 28 edges of absorption by as much, either way."]}, "run_times": {"this_property": ["HSE06 single point with band energies (36 atoms, 18 k-points, bands at 3 k-points): 49 s on 16 vCPUs (AMD EPYC).", "r²SCAN single point with independent-particle optics, 2 runs (36 atoms, 36 k-points): 52 s (1 k-point for the optics, 122 empty bands) and 16 min (167 empty bands) on 4 vCPUs (AMD EPYC).", "Together these used 79 vCPU-minutes."]}}